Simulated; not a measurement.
{"formula": "Sc2AuN", "space_group": "Cmcm", "property": "Bader charges", "method": {"name": "r²SCAN, with Bader's analysis of the density", "program": "our DFT code", "known_error": "In our tests on over 100 crystals, our DFT code's and VASP's mean charges of an element differed by 0.01 e in the median, and by about 0.3 e at most, in perchlorates, where our DFT code's match a calculation with all the electrons."}, "notes": ["A Bader charge is not an oxidation state: in a salt it's usually smaller, and in an alloy it also counts how the atoms share the space.", "Our own script averages the atoms' charges, and gives any maximum of the density on a bond between two like atoms of a non-metal or metalloid to those atoms.", "Electrons between the atoms, as in an electride, count as an atom's unless the density has a maximum there.", "The values leave out spin–orbit coupling."], "caution": "The crystal's structure or ground state is in some doubt; see the notes after the results.", "values": {"mean_charges_e": {"Sc": 1.68, "Au": -1.39, "N": -1.97}, "mean_basin_volumes_Å3": {"Sc": 10.4, "Au": 26.4, "N": 14.8}}, "structure": {"cell": {"a": 3.181, "b": 17.088, "c": 4.561}, "sites": [["Sc", "4c", 0, 0.1039, 0.25], ["Sc", "4c", 0, 0.2879, 0.25], ["Au", "4c", 0, 0.4531, 0.25], ["N", "4c", 0, 0.7022, 0.25]], "relaxed_in": "r²SCAN", "starting_structure": "a calculated one from the Alexandria database"}, "ground_state": {"method": "r²SCAN", "program": "our DFT code", "energy_above_hull_meV_per_atom": 122, "magnetic_order": "ferromagnetic", "kind_of_order_is_decided_in_this_method": false}, "notes_on_the_results": {"notes": ["The remaining notes are on the crystal's structure and ground state.", "The magnetic order is undecided, since the lowest states are too close to rank with confidence. DFT often gives a metal weak moments that the real one lacks, so this one's may not be real."]}, "run_times": {"this_property": ["Our DFT code, r²SCAN single point with Bader charges (8 atoms, 972 k-points, spin-polarised): 23 s on 16 vCPUs (AMD EPYC)."]}}